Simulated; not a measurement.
{"formula": "C15H14ClCuN3O6", "space_group": "P-1", "property": "electric field gradients and quadrupole couplings", "method": {"name": "r²SCAN+rVV10", "program": "dft", "known_error": "In our tests on 74 crystals, none a known magnet or with a U, 83 quadrupole couplings lay typically 10% from the measured ones, but small ones can be far off, and in four salts with nearly degenerate d orbitals Fe's Mössbauer splittings were mostly 1.6 to 3 times too large."}, "notes": ["The gradients are for atoms at rest. Vzz is the tensor's principal value of largest size. A coupling is the size of eQVzz/h, for the isotope's tabulated quadrupole moment Q (Stone, IAEA, INDC(NDS)-0833, 2021). A site's number counts its element's sites in the structure's order.", "The gradients are those of the magnetic state, whose order, uneven filling of the orbitals or slight distortion can give a site a gradient or an asymmetry that the structure's symmetry forbids. Where it makes a site's atoms differ, the largest is given. An NQR line leaves out the hyperfine field of that order, which would split it.", "Our tests had no ²H, and no ¹⁴N in a molecule. Where water or a CH₃, NH₃ or NH₄ group turns, a measured coupling is an average, and can be far smaller.", "The remaining notes are on the crystal's structure and ground state.", "Without a U, the gap in r²SCAN+rVV10 of a compound with moments on an open d shell can be several times too narrow.", "r²SCAN+rVV10 can choose the wrong magnetic order, or give one to a crystal that really has none."], "caution": "Some of these results are doubtful; see the notes after them.", "structure": {"cell": {"a": 7.171, "b": 10.492, "c": 10.961, "alpha": 102.46, "beta": 96.41, "gamma": 100.61}, "sites": [["N", "2i", 0.1397, 0.0442, 0.1409], ["N", "2i", 0.2186, 0.7557, 0.8442], ["N", "2i", 0.234, 0.6915, 0.9396], ["H", "2i", -0.0014, 0.7504, 0.0059], ["H", "2i", 0.0364, 0.8968, 0.4501], ["H", "2i", 0.0493, 0.8326, 0.6537], ["H", "2i", 0.0724, 0.4597, 0.399], ["H", "2i", 0.1313, 0.2958, 0.8308], ["H", "2i", 0.1032, 0.8015, 0.8333], ["H", "2i", 0.2733, 0.0825, 0.7682], ["H", "2i", 0.3071, 0.893, 0.3319], ["H", "2i", 0.3243, 0.4273, 0.2687], ["H", "2i", 0.2931, 0.1475, -0.0078], ["H", "2i", 0.3864, 0.2437, 0.3793], ["H", "2i", 0.4, 0.1747, 0.5817], ["H", "2i", 0.4668, 0.2228, 0.7902], ["H", "2i", 0.5006, 0.087, 0.8571], ["Cu", "2i", 0.4483, 0.606, 0.9368], ["C", "2i", 0.0328, 0.3571, 0.808], ["C", "2i", 0.0478, 0.4176, 0.7091], ["C", "2i", 0.0823, 0.5058, 0.3198], ["C", "2i", 0.1108, 0.6948, 0.017], ["C", "2i", 0.1129, 0.6273, 0.1174], ["C", "2i", 0.1632, 0.8672, 0.4885], ["C", "2i", 0.1704, 0.8302, 0.6028], ["C", "2i", 0.2251, 0.4881, 0.2469], ["C", "2i", 0.2444, 0.5464, 0.1438], ["C", "2i", 0.3162, 0.8641, 0.4212], ["C", "2i", 0.3331, 0.7887, 0.6495], ["C", "2i", 0.3459, 0.7394, 0.7645], ["C", "2i", 0.3975, 0.1468, 0.8341], ["C", "2i", 0.4789, 0.825, 0.4689], ["C", "2i", 0.4877, 0.7868, 0.5822], ["O", "2i", 0.0753, 0.9656, 0.203], ["O", "2i", 0.1176, 0.1636, 0.1657], ["O", "2i", 0.2306, 0.0081, 0.0521], ["O", "2i", 0.3379, 0.215, 0.9457], ["O", "2i", 0.3827, 0.525, 0.0748], ["O", "2i", 0.4745, 0.6771, 0.7888], ["Cl", "2i", 0.2292, 0.396, 0.6185]], "relaxed_in": "r²SCAN+rVV10", "starting_structure": "a measured one from the Crystallography Open Database"}, "values": {"sites": {"N1": {"Vzz_1e21_V_per_m2": 0.38, "asymmetry": 0.3, "isotope": "14N", "quadrupole_coupling_size_MHz": 0.188, "highest_NQR_line_MHz": 0.155}, "N2": {"Vzz_1e21_V_per_m2": -8.14, "asymmetry": 0.97, "isotope": "14N", "quadrupole_coupling_size_MHz": 4.02, "highest_NQR_line_MHz": 3.99}, "N3": {"Vzz_1e21_V_per_m2": 7.32, "asymmetry": 0.66, "isotope": "14N", "quadrupole_coupling_size_MHz": 3.62, "highest_NQR_line_MHz": 3.31}, "H1": {"Vzz_1e21_V_per_m2": 2.6, "asymmetry": 0.09, "isotope": "2H", "quadrupole_coupling_size_MHz": 0.18, "highest_NQR_line_MHz": 0.139}, "H2": {"Vzz_1e21_V_per_m2": 2.88, "asymmetry": 0.05, "isotope": "2H", "quadrupole_coupling_size_MHz": 0.199, "highest_NQR_line_MHz": 0.152}, "H3": {"Vzz_1e21_V_per_m2": 2.75, "asymmetry": 0.09, "isotope": "2H", "quadrupole_coupling_size_MHz": 0.19, "highest_NQR_line_MHz": 0.147}, "H4": {"Vzz_1e21_V_per_m2": 2.84, "asymmetry": 0.06, "isotope": "2H", "quadrupole_coupling_size_MHz": 0.196, "highest_NQR_line_MHz": 0.15}, "H5": {"Vzz_1e21_V_per_m2": 2.74, "asymmetry": 0.09, "isotope": "2H", "quadrupole_coupling_size_MHz": 0.189, "highest_NQR_line_MHz": 0.146}, "H6": {"Vzz_1e21_V_per_m2": 2.45, "asymmetry": 0.25, "isotope": "2H", "quadrupole_coupling_size_MHz": 0.169, "highest_NQR_line_MHz": 0.138}, "H7": {"Vzz_1e21_V_per_m2": 2.67, "asymmetry": 0.07, "isotope": "2H", "quadrupole_coupling_size_MHz": 0.185, "highest_NQR_line_MHz": 0.142}, "H8": {"Vzz_1e21_V_per_m2": 2.82, "asymmetry": 0.05, "isotope": "2H", "quadrupole_coupling_size_MHz": 0.195, "highest_NQR_line_MHz": 0.148}, "H9": {"Vzz_1e21_V_per_m2": 2.79, "asymmetry": 0.09, "isotope": "2H", "quadrupole_coupling_size_MHz": 0.193, "highest_NQR_line_MHz": 0.149}, "H10": {"Vzz_1e21_V_per_m2": 3.11, "asymmetry": 0.16, "isotope": "2H", "quadrupole_coupling_size_MHz": 0.215, "highest_NQR_line_MHz": 0.17}, "H11": {"Vzz_1e21_V_per_m2": 2.84, "asymmetry": 0.05, "isotope": "2H", "quadrupole_coupling_size_MHz": 0.196, "highest_NQR_line_MHz": 0.15}, "H12": {"Vzz_1e21_V_per_m2": 2.9, "asymmetry": 0.06, "isotope": "2H", "quadrupole_coupling_size_MHz": 0.2, "highest_NQR_line_MHz": 0.153}, "H13": {"Vzz_1e21_V_per_m2": 2.76, "asymmetry": 0.09, "isotope": "2H", "quadrupole_coupling_size_MHz": 0.191, "highest_NQR_line_MHz": 0.147}, "H14": {"Vzz_1e21_V_per_m2": 2.63, "asymmetry": 0.09, "isotope": "2H", "quadrupole_coupling_size_MHz": 0.181, "highest_NQR_line_MHz": 0.14}, "Cu": {"Vzz_1e21_V_per_m2": -14.2, "asymmetry": 0.24, "Vzz_axis": "at 85° to its shortest bond (to N)", "isotope": "63Cu", "quadrupole_coupling_size_MHz": 75.4, "highest_NQR_line_MHz": 38.1}, "C1": {"Vzz_1e21_V_per_m2": 2.94, "asymmetry": 0.25}, "C2": {"Vzz_1e21_V_per_m2": 3.33, "asymmetry": 0.97}, "C3": {"Vzz_1e21_V_per_m2": 2.95, "asymmetry": 0.19}, "C4": {"Vzz_1e21_V_per_m2": 3.4, "asymmetry": 0.63}, "C5": {"Vzz_1e21_V_per_m2": 1.24, "asymmetry": 0.77}, "C6": {"Vzz_1e21_V_per_m2": 3.0, "asymmetry": 0.11}, "C7": {"Vzz_1e21_V_per_m2": 3.2, "asymmetry": 0.18}, "C8": {"Vzz_1e21_V_per_m2": 2.48, "asymmetry": 0.42}, "C9": {"Vzz_1e21_V_per_m2": -3.22, "asymmetry": 0.17}, "C10": {"Vzz_1e21_V_per_m2": 3.67, "asymmetry": 0.01}, "C11": {"Vzz_1e21_V_per_m2": -1.88, "asymmetry": 0.87}, "C12": {"Vzz_1e21_V_per_m2": 3.02, "asymmetry": 0.88}, "C13": {"Vzz_1e21_V_per_m2": 4.16, "asymmetry": 0.03}, "C14": {"Vzz_1e21_V_per_m2": 3.08, "asymmetry": 0.07}, "C15": {"Vzz_1e21_V_per_m2": 3.29, "asymmetry": 0.2}, "O1": {"Vzz_1e21_V_per_m2": -20.9, "asymmetry": 0.98, "isotope": "17O", "quadrupole_coupling_size_MHz": 13.0, "highest_NQR_line_MHz": 3.44}, "O2": {"Vzz_1e21_V_per_m2": 22.0, "asymmetry": 0.74, "isotope": "17O", "quadrupole_coupling_size_MHz": 13.6, "highest_NQR_line_MHz": 3.77}, "O3": {"Vzz_1e21_V_per_m2": 21.5, "asymmetry": 0.76, "isotope": "17O", "quadrupole_coupling_size_MHz": 13.3, "highest_NQR_line_MHz": 3.67}, "O4": {"Vzz_1e21_V_per_m2": -15.8, "asymmetry": 0.91, "isotope": "17O", "quadrupole_coupling_size_MHz": 9.77, "highest_NQR_line_MHz": 2.62}, "O5": {"Vzz_1e21_V_per_m2": 12.6, "asymmetry": 0.4, "isotope": "17O", "quadrupole_coupling_size_MHz": 7.81, "highest_NQR_line_MHz": 2.28}, "O6": {"Vzz_1e21_V_per_m2": 10.8, "asymmetry": 0.81, "isotope": "17O", "quadrupole_coupling_size_MHz": 6.69, "highest_NQR_line_MHz": 1.83}, "Cl": {"Vzz_1e21_V_per_m2": 35.1, "asymmetry": 0.06, "isotope": "35Cl", "quadrupole_coupling_size_MHz": 69.3, "highest_NQR_line_MHz": 34.6}}}, "ground_state": {"method": "r²SCAN+rVV10", "program": "dft", "energy_above_hull_meV_per_atom": 374, "magnetic_order": "antiferromagnetic"}, "notes_on_the_results": {"notes": ["By Löwdin's projections, Cu's d orbitals hold 9.29 electrons, and dxy + dx²−y² − (dxz + dyz)/2 − dz² is −0.59, with z along the axis of Vzz. These counts move charge from anions to cations, so they compare only between sites with like neighbours, and to about 0.03 electron. A positive imbalance makes Vzz more positive, but uneven p orbitals, which aren't counted, often outweigh it.", "Where the asymmetry is near 1, Vzz's sign and axis say little.", "The remaining notes are on the crystal's structure and ground state.", "Its volume ends 7% smaller than in the measured structure from which it began. The calculation leaves out thermal and zero-point expansion."]}, "run_times": {"this_property": ["r²SCAN+rVV10 single point with electric field gradients (80 atoms, 60 k-points, spin-polarised): 8.0 min on 16 vCPUs (Intel Xeon).", "r²SCAN+rVV10 single point (80 atoms, 60 k-points, spin-polarised): 11 min on 16 vCPUs (Intel Xeon).", "Together these used 5.0 vCPU-hours."]}}